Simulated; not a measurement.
{"formula": "LaPd4S2", "space_group": "P4_2/mnm", "property": "relaxed structure and formation energy", "method": {"name": "r²SCAN", "program": "dft", "known_error": "On compounds other than oxides and halides in our tests, it missed measured formation enthalpies by 0.06 eV per atom and volumes by 1.6% on average. Its competing phases and elements may have used any of our builds. Put on one zero, their energies agreed within 0.13 meV per atom in nine of ten, but about one magnetic run in fifty ended in another state."}, "notes": ["A learned potential took the relaxation's first steps, and DFT finished it. No distortion of lower symmetry was looked for, except any that an order of spins or orbitals brings, so the crystal may be unstable against one.", "The hull is built from a list of measured and predicted phases of these elements, in the same method. Most of those were relaxed by a learned potential and then loosely by DFT, which in a few left the potential's cell as it was.", "In our tests the cohesive energies of 22 transition metals missed by 0.4 eV per atom on average, and a compound carries its elements' errors in proportion.", "The states at the Fermi level are averaged over about 0.1 eV.", "Our list of phases has no other structure of this formula, so none was compared."], "structure": {"cell": {"a": 7.782, "c": 3.948}, "sites": [["La", "2a", 0, 0, 0], ["Pd", "8i", 0.1475, 0.607, 0], ["S", "4f", 0.2861, 0.2861, 0]], "relaxed_in": "r²SCAN", "before_relaxation": {"source": "a calculated one from the Alexandria database", "space_group": "P4_2/mnm", "cell": {"a": 7.73, "c": 4.035}, "sites": [["La", "2a", 0, 0, 0], ["Pd", "8i", 0.1597, 0.5927, 0], ["S", "4f", 0.2811, 0.2811, 0]]}}, "values": {"formation_energy_eV_per_atom": -0.847, "energy_above_hull_meV_per_atom": 130, "cohesive_energy_eV_per_atom": 4.6, "band_gap_eV": 0.0, "states_at_fermi_level_per_eV_per_atom": 0.46, "unenhanced_sommerfeld_coefficient_mJ_per_K2_per_mol_of_atoms": 1.07, "density_g_per_cm3": 8.73, "volume_Å3_per_atom": 17.08, "magnetic_order": "none", "dimensions_of_bonding": 3, "is_polar": false, "nearest_neighbours_Å": {"Pd–S": 2.47, "La–S": 3.07}, "neighbours": {"La": "6 S (4 at 3.07 and 2 at 3.15 Å), 12 Pd (4 at 3.27 and 8 at 3.48 Å) and 2 La at 3.95 Å [LaS₆ octahedron, angles 80 to 100°]", "Pd": "3 S (2 at 2.47 and 1 at 2.72 Å), 6 Pd (1 at 2.70, 4 at 2.81 and 1 at 2.84 Å) and 3 La (1 at 3.27 and 2 at 3.48 Å)", "S": "6 Pd (4 at 2.47 and 2 at 2.72 Å) and 3 La (2 at 3.07 and 1 at 3.15 Å)"}, "lowest_mixture_of_other_formulas": [{"formula": "La2S3", "space_group": "Pnma", "share_of_atoms": 0.357, "formation_energy_eV_per_atom": -2.517, "structure_is_from": "the Materials Project"}, {"formula": "Pd4S", "space_group": "P-42_1c", "share_of_atoms": 0.357, "formation_energy_eV_per_atom": -0.218, "structure_is_from": "the Materials Project"}, {"formula": "Pd", "share_of_atoms": 0.286}], "energy_above_that_mixture_meV_per_atom": 130}, "notes_on_the_results": {"notes": ["Through its 6 S, La shares edges with 2 La and 12 Pd, and corners with 8 La (La–S–La 140°) and 12 Pd. Through its 3 S, Pd shares edges with 3 La and 1 Pd, and corners with 3 La and 13 Pd (Pd–S–Pd 65 to 151°).", "The formation energy is relative to double hcp La, fcc Pd (ferromagnetic in r²SCAN, unlike the real metal; the moments lower that metal by about 10 meV per Pd atom) and orthorhombic S₈.", "No lower state came from starting with parallel spins."]}, "run_times": {"relaxation_and_ground_state": ["The learned potential PET-MAD, first guess at the structure, which DFT may not use (14 atoms): 10 s on 4 vCPUs (AMD EPYC).", "r²SCAN single point, 5 runs (14 atoms): from 11 s (160 k-points, light settings) to 22 s (400 k-points) on 4 vCPUs (AMD EPYC), summing to 79 s.", "r²SCAN relaxation (14 atoms, 160 k-points, 10 steps): 17 s on 16 vCPUs (Intel Xeon).", "r²SCAN single point with band energies (14 atoms, 180 k-points, bands at 118 k-points): 19 s on 16 vCPUs (Intel Xeon).", "Together these used 16 vCPU-minutes."]}}